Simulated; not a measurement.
{"formula": "YPd2GeSi", "space_group": "P4/nmm", "property": "relaxed structure and formation energy", "method": {"name": "r²SCAN", "program": "dft", "known_error": "On alloys and other crystals with few anions or none in our tests, it missed measured formation enthalpies by 0.05 eV per atom and volumes by 1.5% on average. Its competing phases and elements may have used any of our builds. Put on one zero, their energies agreed within 0.13 meV per atom in nine of ten, but about one magnetic run in fifty ended in another state."}, "notes": ["A learned potential took the relaxation's first steps, and DFT finished it. No distortion of lower symmetry was looked for, except any that an order of spins or orbitals brings, so the crystal may be unstable against one.", "The hull is built from a list of measured and predicted phases of these elements, in the same method. Most of those were relaxed by a learned potential and then loosely by DFT, which in a few left the potential's cell as it was.", "In our tests the cohesive energies of 22 transition metals missed by 0.4 eV per atom on average, and a compound carries its elements' errors in proportion.", "The states at the Fermi level are averaged over about 0.1 eV.", "A label such as Pd1 counts that element's sites, in the structure's order."], "structure": {"origin_choice": 2, "cell": {"a": 4.161, "c": 10.236}, "sites": [["Y", "2c", 0.25, 0.25, 0.2452], ["Pd", "2a", 0.75, 0.25, 0], ["Pd", "2c", 0.25, 0.25, 0.6423], ["Ge", "2b", 0.75, 0.25, 0.5], ["Si", "2c", 0.25, 0.25, 0.872]], "relaxed_in": "r²SCAN", "before_relaxation": {"source": "a calculated one from the Open Quantum Materials Database", "space_group": "P4/nmm", "origin_choice": 2, "cell": {"a": 4.209, "c": 10.213}, "sites": [["Y", "2c", 0.25, 0.25, 0.2454], ["Pd", "2a", 0.75, 0.25, 0], ["Pd", "2c", 0.25, 0.25, 0.6415], ["Ge", "2b", 0.75, 0.25, 0.5], ["Si", "2c", 0.25, 0.25, 0.8728]]}}, "values": {"formation_energy_eV_per_atom": -0.867, "energy_above_hull_meV_per_atom": 44, "cohesive_energy_eV_per_atom": 5.04, "band_gap_eV": 0.0, "states_at_fermi_level_per_eV_per_atom": 0.49, "unenhanced_sommerfeld_coefficient_mJ_per_K2_per_mol_of_atoms": 1.14, "density_g_per_cm3": 7.54, "volume_Å3_per_atom": 17.72, "magnetic_order": "none", "dimensions_of_bonding": 3, "is_polar": false, "nearest_neighbours_Å": {"Pd–Si": 2.35, "Pd–Ge": 2.54, "Y–Pd": 3.16}, "neighbours": {"Y": "8 Pd (4 at 3.16 and 4 at 3.26 Å), 4 Si at 3.18 Å and 4 Ge at 3.34 Å", "Pd1": "4 Si at 2.46 Å, 4 Pd at 2.94 Å and 4 Y at 3.26 Å", "Pd2": "1 Si at 2.35 Å, 4 Ge at 2.54 Å and 4 Y at 3.16 Å", "Ge": "4 Pd at 2.54 Å, 4 Ge at 2.94 Å and 4 Y at 3.34 Å [distorted cuboctahedron]", "Si": "5 Pd (1 at 2.35 and 4 at 2.46 Å) and 4 Y at 3.18 Å"}, "shortest_distances_of_other_pairs_Å": {"Si–Si": 3.94}, "lowest_mixture_of_other_formulas": [{"formula": "YPd2Ge2", "space_group": "I4/mmm", "share_of_atoms": 0.5, "formation_energy_eV_per_atom": -0.837, "structure_is_by_analogy": true}, {"formula": "YPd2Si2", "space_group": "I4/mmm", "share_of_atoms": 0.5, "formation_energy_eV_per_atom": -0.976, "structure_is_from": "the Materials Project"}], "energy_above_that_mixture_meV_per_atom": 40}, "notes_on_the_results": {"notes": ["The formation energy is relative to hcp Y (ferromagnetic in r²SCAN, unlike the real metal; the moments lower that metal by about 40 meV per Y atom), fcc Pd (ferromagnetic in r²SCAN, unlike the real metal; the moments lower that metal by about 10 meV per Pd atom), diamond Ge and diamond Si.", "The crystal lies 44 meV per atom above another structure of this formula, one built by analogy with a form of CePd₂GeSi, in space group I4mm. That structure has a formation energy of −0.911 eV per atom and 17.5 Å³ per atom, and is listed with 5 atoms in its primitive cell. On its own mesh of k-points, that structure's gap is zero in r²SCAN.", "No lower state came from starting with parallel or opposed spins."]}, "run_times": {"relaxation_and_ground_state": ["The learned potential PET-MAD, first guess at the structure, which DFT may not use (10 atoms): 10 s on 4 vCPUs (Intel Xeon).", "r²SCAN single point, 9 runs (10 atoms): from 7 s (216 k-points, light settings) to 24 s (196 k-points, spin-polarised, light settings) on 4 vCPUs, summing to 1.9 min.", "r²SCAN single point, 3 runs (20 atoms, spin-polarised, light settings): from 11 s (98 k-points) to 20 s (108 k-points) on 16 vCPUs (AMD EPYC), summing to 44 s.", "r²SCAN relaxation, 2 runs (10 atoms): 11 s (486 k-points, 5 steps) and 12 s (256 k-points, 6 steps) on 16 vCPUs.", "r²SCAN single point with band energies (10 atoms, 256 k-points, bands at 126 k-points): 9 s on 16 vCPUs (AMD EPYC).", "Together these used 29 vCPU-minutes."]}}